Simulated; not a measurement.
{"material": "amorphous Al₄₃Y₃₈Hf₁₉ oxide", "nominal_atomic_percent": {"Al": 16.57, "Hf": 7.32, "O": 61.46, "Y": 14.64}, "how_its_cells_were_made": "The learned potential PET-MAD-S 1.6 cooled 6 melts of about 100 atoms (starting temperature 3300 to 4300 K) at 73 to 96 K/ps, with its pressure corrected to DFT's, to 45% of their starting temperature, and then to 300 K in a few ps. VASP, in r²SCAN+rVV10 without spin, then relaxed each glass's atoms and volume at 0 K. Springs kept the hot anions from pairing. So fast a quench leaves more disorder than a real glass has, and the composition may really crystallise or unmix.", "cells": 6, "density": {"method": "The volume that VASP's r²SCAN+rVV10 gave after the learned potential's quench.", "known_error": "It was 4% from the measured density (root mean square) in 45 oxide glasses and dense films.", "g_per_cm3": 5.32}, "thermal_conductivity": {"method": "Calculated by the harmonic theory of Allen and Feldman, in r²SCAN+rVV10 without spin, by our plane-wave PAW DFT code. That relaxed each cell's atoms again at its volume, to 0.003 eV/Å, and found its force constants by perturbation theory, at 500 eV and Γ. They were interpolated to 4×4×4 wavevectors, with the long-ranged forces of the Born charges. A mode's diffusivity sums its couplings to the others by the heat flux, and we gave that sum's delta function a Gaussian's standard deviation of 1.2 to 1.3 meV, which is four spacings of the lower half of the modes. The modes have Bose–Einstein statistics, and the structure is frozen at every temperature. Anharmonicity, the long free paths of sound waves, any electrons' heat and a film's interfaces are left out.", "known_error": "It usually reads low, and it failed its check on films. For about 55 bulk oxide glasses at room temperature, it gave a median 0.8 of the measured value, and 0.65 to 1.1 for eight in ten. About a quarter of those were measured as diffusivities, which we multiplied by our own heat capacities. For 19 oxide and nitride films the median was 0.8 too, but that range was 0.5 to 1.6, and it predicted the changes between one laboratory's films no better than assuming none. In–Zn and In–Ga–Zn oxides read 0.45 to 0.75, and no oxide of Hf or Zr could be checked. Other temperatures are nearly unchecked, and the cold values can be much lower still, as Si₃N₄'s was at 100 K.", "numerical_tests": "In tests on three to fourteen oxide cells each, other k-points, a higher cutoff or HSE06 moved the value at 300 K by under 2%. Twice the atoms moved Al₂O₃'s by 2%, and SiO₂'s by −1 ± 8%. VASP's force constants, with our own sum, agreed within 3% in two cells.", "cautions": ["Some of these results are doubtful; see the notes after them."], "at_300_k_w_per_m_k": 0.895, "its_standard_error_over_the_cells": 0.02, "by_cell_at_300_k_w_per_m_k": {"1": 0.833, "2": 0.924, "3": 0.901, "4": 0.927, "5": 0.917, "6": 0.868}, "thermal_diffusivity_at_300_k_mm2_per_s": 0.375, "by_temperature_w_per_m_k": {"100 K": 0.421, "150 K": 0.599, "200 K": 0.731, "250 K": 0.826, "300 K": 0.895, "400 K": 0.982, "500 K": 1.03, "600 K": 1.06}, "notes_on_the_results": {"cautions": ["In cells 1 and 2, some interpolated modes away from Γ are imaginary, and are left out.", "In cell 2, halving or doubling the Gaussian changes the value at 100 K by 14%."]}}, "minimum_thermal_conductivity": {"method": "Cahill and Pohl's formula, for comparison, with the speeds of sound from Voigt's averages of VASP's r²SCAN+rVV10 elastic constants. For those a learned potential proposed how the ions follow a strain.", "known_error": "For about 75 oxides and nitrides, the value at 300 K was a median 1.0 times the measured one, and 0.7 to 1.6 for eight in ten. Such cells' Young's moduli average about a fifth under the measured ones, so the speeds are probably a tenth low.", "longitudinal_and_transverse_speeds_km_per_s": [5.75, 3.0], "at_300_k_w_per_m_k": 1.0, "at_high_temperature_w_per_m_k": 1.2}, "thermodynamics": {"method": "Our harmonic sums over the same r²SCAN+rVV10 modes of our DFT code, at constant volume.", "known_error": "They weren't checked against measurements. They leave out anharmonicity, expansion, the glass transition and the configurational entropy.", "heat_capacity_j_per_g_k": {"100 K": 0.171, "150 K": 0.267, "200 K": 0.345, "250 K": 0.404, "300 K": 0.449, "400 K": 0.507, "500 K": 0.541, "600 K": 0.562}, "vibrational_entropy_at_300_k_j_per_k_and_mole_of_atoms": 18.0, "zero_point_energy_mev_per_atom": 74.2}, "vibrations": {"method": "Our sums over the same harmonic r²SCAN+rVV10 modes and Allen–Feldman diffusivities of our DFT code, with the cells pooled. A participation ratio is 1 where all atoms share a mode's energy equally.", "known_error": "They weren't checked against measurements. In four cells of various glasses, VASP's wavenumbers agreed within about 5 cm⁻¹ (root mean square). So small a cell describes the lowest band poorly, and overstates a localised mode's participation ratio.", "columns": ["per cent of the modes", "their mean diffusivity in mm²/s", "per cent of the conductivity at 300 K", "their mean participation ratio at Γ", "per cent of the infrared intensity at Γ, by the Born charges of every cell"], "by_wavenumber_per_cm": {"0 to 50": [1.1, 1.18, 4.8, 0.15, 0.1], "50 to 100": [5.7, 0.574, 12.0, 0.22, 0.9], "100 to 150": [8.3, 0.463, 13.7, 0.26, 1.6], "150 to 200": [8.6, 0.426, 12.7, 0.34, 3.4], "200 to 250": [7.9, 0.375, 9.9, 0.4, 6.1], "250 to 300": [7.9, 0.34, 8.6, 0.43, 7.3], "300 to 350": [7.5, 0.334, 7.5, 0.43, 7.9], "350 to 400": [7.3, 0.315, 6.5, 0.39, 9.0], "400 to 450": [7.0, 0.323, 6.0, 0.38, 10.1], "450 to 500": [6.6, 0.309, 4.9, 0.37, 9.5], "500 to 550": [5.6, 0.29, 3.6, 0.32, 8.1], "550 to 600": [4.9, 0.289, 2.9, 0.32, 6.4], "600 to 650": [4.5, 0.252, 2.1, 0.29, 5.9], "650 to 700": [3.9, 0.245, 1.5, 0.24, 5.9], "700 to 750": [3.9, 0.224, 1.3, 0.21, 5.5], "750 to 800": [3.6, 0.22, 1.0, 0.18, 4.6], "800 to 850": [3.0, 0.197, 0.7, 0.14, 4.2], "850 to 900": [1.8, 0.163, 0.3, 0.09, 2.2], "900 to 950": [0.8, 0.076, 0.1, 0.03, 1.3], "950 to 1000": [0.1, 0.03, 0.0, 0.02, 0.1]}}, "dielectric_response": {"method": "Perturbation theory in r²SCAN+rVV10 by our DFT code, on a shifted 2×2×2 mesh, with the ions' part from the harmonic modes at Γ. One soft mode can dominate that part in a cell, so these are medians over every cell.", "known_error": "These weren't themselves checked against measurements. In 356 oxide cells both constants were a median 2% above those of a method in VASP, whose static constant erred by about 25% against measured oxides. That one was 1.6 to 1.8 times too high for five of nine films with much La or Zr, and only 0.4 to 0.6 of the four highest measured constants, those of Nb₂O₅, SrTa₂O₆, LaLuO₃ and a bismuth borate.", "electronic_dielectric_constant": 3.53, "static_dielectric_constant": 14.6, "mean_born_charges_e": {"Al": 2.81, "Hf": 4.58, "O": -2.18, "Y": 3.7}}, "run_times": ["r²SCAN+rVV10 relaxation, perturbation theory with a field and Allen–Feldman sums in our DFT code, 6 runs (99 to 101 atoms): 459 to 595 s each on 16 vCPUs (AMD EPYC)."]}